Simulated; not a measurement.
{"formula": "VZn15", "space_group": "P-6m2", "property": "orbital make-up of the electronic states", "method": {"name": "r²SCAN, with Löwdin's projections of the states", "program": "our DFT code", "known_error": "In our tests on 61 crystals, our DFT code and VASP agreed within 0.05 eV on a centre and 1 point on a share nine times in ten, but another choice of orbitals often changes a share by 10 to 60% of itself, and typically moves a centre by 0.1 eV, or by 0.3 for an early metal's d and 0.7 for a metal's p."}, "notes": ["Our DFT code projects the states on free atoms' orbitals, made orthogonal by Löwdin's method, and our own script averages over energy, so counts and shares are approximate.", "A shell's centre is the mean energy of the middle 80% of its filled states, over all its element's atoms, and its marks are the means around their 10% and 90% points. Its count includes its share of the bonds, so a formally empty shell has one too.", "In our tests against measurement (in arXiv:1505.05245 and arXiv:2007.11150), r²SCAN put the d states of Zn and Cd 1.6 to 3.2 eV too high.", "Energies are from the Fermi level, and states are counted down to −17 eV. A shell may have gaps between its marks, so its centre is a mean and needn't be a level. Weight in a distant band can pull a mark far out, and the centre too.", "Densities of states are of both spins, and are converged to about 5%, except beside narrow peaks and in dips. Those at the Fermi level are averaged over about 0.1 eV, so beside a steep edge they take in its tail.", "The remaining notes are on the crystal's structure and ground state.", "r²SCAN can give a metal moments that are too large, or that the real one lacks, and can choose the wrong order."], "caution": "Some of these results are doubtful; see the notes after them.", "structure": {"cell": {"a": 5.522, "c": 8.606}, "sites": [["V", "1a", 0, 0, 0], ["Zn", "1b", 0, 0, 0.5], ["Zn", "2h", "1/3", "2/3", 0.2502], ["Zn", "3j", 0.5016, 0.4984, 0], ["Zn", "3k", 0.4996, 0.5004, 0.5], ["Zn", "6n", 0.8341, 0.1659, 0.2516]], "relaxed_in": "r²SCAN", "starting_structure": "a calculated one from the Alexandria database"}, "values": {"filled_shells": {"V 3d": {"electrons_per_atom": 4.4, "centre_eV": -1.41, "lower_mark_eV": -4.3, "upper_mark_eV": -0.3}, "Zn 3d": {"electrons_per_atom": 10.0, "centre_eV": -8.0, "lower_mark_eV": -8.7, "upper_mark_eV": -7.4}}, "states_at_the_fermi_level_per_eV_per_atom": 0.26, "mean_states_per_eV_per_atom_in_ranges_from_the_fermi_level": {"−1.5 to 0 eV": 0.31, "−0.3 to 0 eV": 0.29, "0 to 0.3 eV": 0.25, "0 to 1.5 eV": 0.31}, "shares_at_the_fermi_level_percent": {"V 3d": 23, "Zn 3d": 3, "the rest": 74}, "states_at_the_fermi_level_per_eV_per_atom_of_its_element": {"V 3d": 0.97, "Zn 3d": 0.007}}, "ground_state": {"method": "r²SCAN", "program": "our DFT code", "energy_above_hull_meV_per_atom": 21, "magnetic_order": "antiferromagnetic"}, "notes_on_the_results": {"notes": ["Within 1.5 eV of the Fermi level the density of states, per eV and atom and averaged over about 0.1 eV, is highest (0.39) at −1.10 eV. Within 1.5 eV of the Fermi level it is lowest (0.24) at +0.10 eV.", "The rest of the states lies in shells that aren't named, such as most elements' outer s, or in no orbital, as between the atoms. At the Fermi level it is so large that the named shells are a poor description. Most metals' empty p shells aren't projected on, so their neighbours' counts and shares take in part of that weight.", "The remaining notes are on the crystal's structure and ground state.", "A non-collinear magnetic order, of which none was calculated, is likely to be lower.", "In its magnetic order, a distortion strains the crystal by up to 0.5% and shifts atoms by up to 0.02 Å, which is averaged out in the structure that is given."]}, "run_times": {"this_property": ["Our DFT code, r²SCAN single point with density of states (32 atoms, 7×7×7 k-mesh, 13×13×13 k-mesh for the density of states, spin-polarised): 20 min on 16 vCPUs (AMD EPYC)."]}}